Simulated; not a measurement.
{"formula": "AuTa2S6", "space_group": "C2/m", "property": "Mössbauer parameters", "of": {"nucleus": "197Au"}, "method": {"name": "r²SCAN+rVV10", "program": "dft", "known_error": "Those of linear gold(I) were 11 to 38% too small, and those of square-planar gold(III) up to 1.9 mm/s off, most of all where the measured one is near zero."}, "notes": ["Spin–orbit coupling is left out, which can move the gradients at and beside Au and Ta. In our tests it moved some heavy elements' by next to nothing, and Bi's in Bi₂Se₃ by over half."], "structure": {"cell": {"a": 11.989, "b": 3.288, "c": 10.054, "beta": 115.42}, "sites": [["Au", "2a", 0, 0, 0], ["Ta", "4i", 0.3135, 0, 0.7036], ["S", "4i", 0.016, 0, 0.246], ["S", "4i", 0.2215, 0, 0.1329], ["S", "4i", 0.34, 0, 0.4585]], "relaxed_in": "r²SCAN+rVV10", "starting_structure": "a calculated one from the Alexandria database"}, "values": {"sites": {"Au": {"isomer_shift_mm_per_s": null, "quadrupole_splitting_mm_per_s": 1.59, "Vzz_1e21_V_per_m2": 14.9, "asymmetry": 0.21, "Vzz_axis": "along b"}}}, "ground_state": {"method": "r²SCAN+rVV10", "program": "dft", "energy_above_hull_meV_per_atom": 20, "magnetic_order": "none"}, "notes_on_the_results": {"notes": ["The parameters are for atoms at rest. Velocities are for the γ ray of 77.3 keV. The splitting has the sign of eQVzz, for the ground level's tabulated quadrupole moment Q of +547 mb (Stone, IAEA, INDC(NDS)-0833, 2021).", "At Au the isomer shift comes out as +1.31 mm/s.", "By Löwdin's projections in the DFT code, Au's d orbitals hold 9.41 electrons, and dxy + dx²−y² − (dxz + dyz)/2 − dz² is −0.33, with z along the axis of Vzz. These counts move charge from anions to cations, so they compare only between sites with like neighbours, and to about 0.03 electron. A positive imbalance makes Vzz more positive, but uneven p orbitals, which aren't counted, often outweigh it.", "The isomer shift is against a source in Pt, from the density at the nucleus by a straight line that is fitted to the measured shifts of 12 sites. It misses those by nearly a fifth of their range, so the shift isn't given as a value."]}, "run_times": {"this_property": ["r²SCAN+rVV10 single point with electric field gradients (9 atoms, 2,541 k-points): 28 s on 16 vCPUs (Intel Xeon).", "r²SCAN+rVV10 single point with electric field gradients on a coarser k-mesh as a check (9 atoms, 1,152 k-points): 2.1 min on 4 vCPUs (Intel Xeon).", "r²SCAN+rVV10 single point (9 atoms, 525 k-points): 13 s on 16 vCPUs (AMD EPYC).", "Together these used 20 vCPU-minutes."]}}